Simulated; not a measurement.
{"formula": "HoMoB4", "space_group": "Pbam", "property": "refractive index and optical absorption", "method": {"name": "r²SCAN by independent particles, moved to HSE06's gap, without excitons, local fields, phonons or spin–orbit coupling", "program": "our DFT code"}, "notes": ["The 4f electrons of Ho are held in the core, so every transition from or to them is missing, and the real crystal can absorb light below these onsets.", "The onsets share the error of HSE06's gap. In our tests on six semiconductors with 4f electrons in the core, HSE06's gap was narrower than the measured one, mostly an edge of absorption, by 0.35 eV on average and by up to 0.6.", "Coordinates of k are in the reciprocal axes of the conventional cell.", "The remaining notes are on the crystal's structure and ground state.", "Ho is calculated as trivalent, with its 4f electrons held in the core, so their moment and levels are left out. Its PAW file is pslibrary's, regenerated with an added f projector that was set by agreement with VASP.", "In an intermetallic compound, boride, carbide or silicide of a transition metal, the gap in r²SCAN can be too wide as well as too narrow."], "structure": {"cell": {"a": 6.003, "b": 11.597, "c": 3.609}, "sites": [["Ho", "4g", 0.1274, 0.1494, 0], ["Mo", "4g", 0.129, 0.4168, 0], ["B", "4h", 0.0238, 0.6937, 0.5], ["B", "4h", 0.1142, 0.5476, 0.5], ["B", "4h", 0.1333, 0.9682, 0.5], ["B", "4h", 0.2132, 0.8139, 0.5]], "relaxed_in": "r²SCAN", "starting_structure": "a calculated one from the Materials Project"}, "values": {"refractive_index_at_long_wavelengths": 5.37, "electronic_permittivity": 28.8, "refractive_index_at_589_nm": 3.85, "refractive_index_at_589_nm_by_polarisation": {"along a": 3.71, "along b": 4.0, "along c": 3.83}, "birefringence_at_long_wavelengths": 0.496, "birefringence_at_589_nm": 0.293, "abbe_number": null, "onset_of_direct_absorption_at_1_per_μm_eV": 0.65, "onset_above_band_gap_eV": 0.15, "onset_of_direct_absorption_at_10_per_μm_eV": 0.97, "direct_absorption_at_589_nm_per_μm": 54, "efficiency_of_an_ideal_solar_cell_0.5_μm_thick_by_direct_absorption_percent": 13.8}, "ground_state": {"method": "r²SCAN", "program": "our DFT code", "energy_above_hull_meV_per_atom": 0, "magnetic_order_without_4f_moments": "none"}, "notes_on_the_results": {"notes": ["Every transition is moved up by 0.17 eV, which makes the least direct gap 0.63 eV, as in HSE06. The band gap in HSE06 is 0.51 eV, and without phonons nothing is absorbed between the two.", "The transition across r²SCAN's least direct gap, at a point near k = (0.3, 0, 0), is weak: its Kane energy 2|p|²/m is 0.77 eV, as a mean over polarisations (2.3 along a, 0.00 along b and 0.00 along c). The first transition at that point whose mean Kane energy is 1 eV or more lies 0.64 eV higher.", "Some polarisation reaches 1 per μm at 0.63 eV, and at 0.82 eV all of them do, a spread of 0.19 eV. By axis, it is first reached at 0.63 eV along a, 0.69 eV along b and 0.82 eV along c.", "Up to 8 eV, the mean ε₂, smoothed, has peaks of 29 at 1.2 eV and 27 at 1.8 eV.", "Light of 589 nm lies above the direct gap, so the index there is the real part of a complex one, which we haven't tested and which can change fast with the wavelength. The mean index doesn't rise from 656 nm to 486, where it is 4.55 and 3.63, so it has no Abbe number.", "Sunlight (AM1.5G) offers 66.6 mA/cm² above the band gap of 0.51 eV, of which a film 500 nm thick on a mirror, with no reflection at its front, absorbs 60.7 by direct transitions. With only the radiative loss of a perfect absorber with that gap, a film's efficiency would be 13.8%."], "on_the_method": {"known_error": "We have no test with 4f electrons held in the core, and in our tests on 54 other crystals with direct gaps over 1.2 eV, it missed the refractive index measured below the gap by 3% on average."}}, "run_times": {"this_property": ["Our DFT code, HSE06 single point with band energies (24 atoms, 64 k-points, bands at 6 k-points): 5.1 min on 16 vCPUs (AMD EPYC).", "Our DFT code, r²SCAN single point with independent-particle optics, 2 runs (24 atoms, 150 k-points): 34 s (1 k-point for the optics, 68 empty bands) and 21 min (101 empty bands) on 4 vCPUs.", "Together these used 2.8 vCPU-hours."]}}